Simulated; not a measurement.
{"formula": "Ca4ZnIn2", "space_group": "R-3m", "property": "electric field gradients and quadrupole couplings", "method": {"name": "r²SCAN", "program": "dft", "known_error": "In our tests on 74 crystals, none a known magnet or with a U, 83 quadrupole couplings lay typically 10% from the measured ones, but small ones can be far off, and in four salts with nearly degenerate d orbitals Fe's Mössbauer splittings were mostly 1.6 to 3 times too large."}, "notes": ["The gradients are for atoms at rest. Vzz is the tensor's principal value of largest size. A coupling is the size of eQVzz/h, for the isotope's tabulated quadrupole moment Q (Stone, IAEA, INDC(NDS)-0833, 2021). A site's number counts its element's sites in the structure's order.", "Spin–orbit coupling is left out, which can move the gradients at and beside In. In our tests it moved some heavy elements' by next to nothing, and Bi's in Bi₂Se₃ by over half.", "The gradients are those of the magnetic state, whose order, uneven filling of the orbitals or slight distortion can give a site a gradient or an asymmetry that the structure's symmetry forbids. Where it makes a site's atoms differ, the largest is given. An NQR line leaves out the hyperfine field of that order, which would split it."], "caution": "Some of these results are doubtful; see the notes after them.", "structure": {"cell": {"a": 5.334, "c": 26.418}, "sites": [["Ca", "6c", 0, 0, 0.1239], ["Ca", "6c", 0, 0, 0.3737], ["Zn", "3a", 0, 0, 0], ["In", "6c", 0, 0, 0.2509]], "relaxed_in": "r²SCAN", "starting_structure": "a calculated one from the Alexandria database"}, "values": {"sites": {"Ca1": {"Vzz_1e21_V_per_m2": -0.9, "asymmetry": 0.0, "isotope": "43Ca", "quadrupole_coupling_size_MHz": 0.889, "highest_NQR_line_MHz": 0.191}, "Ca2": {"Vzz_1e21_V_per_m2": 0.69, "asymmetry": 0.0, "isotope": "43Ca", "quadrupole_coupling_size_MHz": 0.683, "highest_NQR_line_MHz": 0.146}, "Zn": {"Vzz_1e21_V_per_m2": 0.36, "asymmetry": 0.0, "isotope": "67Zn", "quadrupole_coupling_size_MHz": 1.08, "highest_NQR_line_MHz": 0.323}, "In": {"Vzz_1e21_V_per_m2": -1.66, "asymmetry": 0.0, "Vzz_axis": "along c (towards a neighbouring Ca)", "isotope": "115In", "quadrupole_coupling_size_MHz": 31.1, "highest_NQR_line_MHz": 5.18}}}, "ground_state": {"method": "r²SCAN", "program": "dft", "energy_above_hull_meV_per_atom": 79, "magnetic_order": "ferromagnetic", "kind_of_order_is_decided_in_this_method": false}, "notes_on_the_results": {"notes": ["By Löwdin's projections, In's p orbital along the axis of Vzz holds 1.04 electrons, and the two across it 1.01 each on average. These counts move charge from anions to cations, so they compare only between sites with like neighbours, and to about 0.03 electron. In our tests an imbalance of under 0.2 electron followed the gradient poorly.", "At Ca1, Ca2 and Zn, a coarser mesh of k-points may change the gradient by up to a quarter, or by 0.04 × 10²¹ V/m² where it is small.", "The remaining notes are on the crystal's structure and ground state.", "The magnetic order is undecided, since a rougher run with opposed spins, which are slight within the atomic spheres, ended near or below parallel spins and wasn't followed up. DFT often gives a metal weak moments that the real one lacks, so this one's may not be real."]}, "run_times": {"this_property": ["r²SCAN single point with electric field gradients, 2 runs (7 atoms, spin-polarised): 24 s (864 k-points) and 45 s (2,048 k-points) on 16 vCPUs (AMD EPYC).", "r²SCAN single point (7 atoms, 500 k-points, spin-polarised): 18 s on 16 vCPUs (AMD EPYC).", "Together these used 23 vCPU-minutes."]}}